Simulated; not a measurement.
{"film": "amorphous InGaZnO₄ of low density (5.24 g/cm³)", "defect": "one added H", "method": "Plane-wave PAW DFT in VASP 6.6.1, with the potentials In_d, Ga_d_GW, Zn, O and H, at 450 eV, in a periodic amorphous cell of about 72 metal atoms, made self-consistent at the one k-point (¼, ¼, ¼). Each run begins with a rough one in PBEsol, which in a charged cell gives a BRMIX warning, as it starts from neutral atoms. Every run is a single point at a structure that r²SCAN relaxed in our DFT code, in a cell that a learned potential had quenched. A defect's structure is a minimum from a search about one site. It needn't be the lowest there, nor its charge the stable one. The cell has one defect for about 100 O, and a uniform background cancels any charge. Its O are matched to the perfect film's by the least movement, which also names any vacant site, and a distance from the defect is from the nearest of that site and its H. r²SCAN and LAK are meta-GGAs, and HSE06 is a screened hybrid. A shift is a core electron's binding energy, as XPS sees it, less its element's mean in the perfect cell. An initial-state shift has no hole, and is that of the depth of r²SCAN's 1s level, for the metals too. A shift with the hole comes from the cost in total energy of taking an electron from one atom's O 1s, In 3d, Ga 2p or Zn 2p shell and out of the cell, while the valence electrons relax, without spin, and the atoms and the other core electrons are held. That cost less the 1s level's depth is set against its mean over eight O, or two atoms of that metal, drawn at random from the perfect cell, and the difference is added to the initial-state shift. A defect's cell is aligned with the perfect one on the levels of the half of the atoms that lie furthest from the defect. The atoms described are any hydroxyl's O, the nearest metal to any H on metal and, where electrons are trapped, the nearby metal or pair of metals whose spheres gain most s electrons in r²SCAN. Beside an H, those must also match the metals that hold the electrons in our DFT code. If that leaves no O or no metal, the most changed one is added, which is that within 4 Å whose 1s level the defect moves most, up or down. In, Ga and Zn count as bonded to O within 2.65, 2.35 and 2.5 Å, and to H within 2.45, 2.2 and 2.25, and H to O within 1.3.", "film's_making": "The film is modelled by 8 cubic, periodic and stoichiometric cells of 168 atoms, with no surface and no hydrogen of their own. A learned potential cooled each from a melt, at 10 K/ps from 1,900 to 700 K, in a swollen box that it then released, which left it less dense, with wider voids. r²SCAN relaxed the cells to zero pressure, though a cube keeps a shear stress of about 1 GPa, and aged them: it put a vacancy (neutral, and +2) or a proton at each O, or a hydride beside each metal atom, relaxed, undid that and relaxed again, and kept any form that was over 0.04 eV lower with no O–O or metal–metal bond. A wider search can still find lower ones. A sputtered or ALD film isn't made so, and its structure may differ.", "known_errors": "An initial-state shift can have the wrong sign beside a defect: in our first 450 or so defects, r²SCAN's hole added 0.4 to 1.0 eV at a hydroxyl, and took 0.3 to 1.0 eV from a metal with trapped electrons, 0.2 ± 0.1 from a hydride's metal and 0.1 ± 0.2 from an O beside a vacancy. Beside a charged defect that was alone, with no free carriers, the shifts would be roughly 0.2 eV higher for each positive charge and lower for each negative one, which can be 100% of them, and that isn't added. The few drawn atoms leave the zero of the shifts with a hole unsure by about 0.04 eV, or 8% of a shift of 0.5 eV. In five defects' cells, a cutoff of 600 eV or four k-points moved r²SCAN's shifts by at most 0.01 eV, or 2% of their mean size. Between gases, such shifts were within about 5% of those of PySCF with all electrons, though each metal had only two or three gases. No larger cell was tried, and no second code has repeated a film.", "lab_check": "Against hydroxyls' measured O 1s shifts in eight crystalline hydroxides and oxyhydroxides, r²SCAN's were 14% (0.16 eV) off on average, mostly too small, which passes our bar of 25%. LAK's and HSE06's were 12% off. In amorphous InGaZnO₄, ZnGa₂O₄ and ZnAl₂O₄, seven separations of O 1s from a metal's line, less the same in that metal's own oxide, were 92% (0.23 eV) off in r²SCAN, which misses that bar, though the sources themselves scatter by 0.1 to 0.3 eV. The shifts of metal–metal bonds in GaSe and InSe had the right sign and were 33% too small, but are too few for a test. No shift at a vacancy or a hydride was checked.", "series": "XPS shifts: added H atoms in amorphous InGaZnO₄ of low density (5.24 g/cm³)", "cell": {"name": "cell 6, site 94", "atoms_with_no_defect": "In24 Ga24 Zn24 O96", "side_Å": 13.49, "film's_density_g/cm³": 5.24}, "charge": "−1", "hydrogen_is": "a hydroxyl", "atoms_within_4_Å_of_the_defect_or_described_below,_by_their_numbers_in_this_cell,_xyz_in_Å": "H 168: 0.00 0.00 0.00; O 78: -0.29 -0.16 -0.94; O 103: 0.86 0.46 1.35; In 15: 0.71 1.77 -1.73; In 17: 0.61 -2.27 -1.19; Ga 30: 2.61 -0.31 0.67; Ga 35: -0.49 0.32 2.70; In 12: -2.39 -1.01 -0.98; O 153: 2.54 0.41 -1.16; O 102: 1.96 -2.06 0.35; O 94: -0.53 -1.60 2.43; Ga 31: 1.20 2.29 1.65; O 146: -1.35 -2.75 -0.85; O 137: 1.07 3.00 -0.01; O 84: -3.04 0.94 -1.18; O 136: -0.24 2.29 2.78; O 158: -2.43 0.33 2.76; O 82: -3.45 -1.12 0.86; In 14: 1.06 -2.97 2.09; O 118: 0.30 1.22 -3.67; O 166: -0.84 3.23 -1.99; Zn 70: -3.60 1.02 1.22; O 149: 1.46 -2.13 -3.05; Zn 50: 3.78 0.70 2.59", "about_this_form": ["Its H is bonded as at charge +1, and metals nearby trap the two further electrons. Except in Ga-rich films with no In, such forms nearly always lie over their site's form at +1 in HSE06, even with the Fermi level at the conduction edge."], "atoms": [{"line": "O 1s of atom 78", "is": "a hydroxyl's O", "neighbours_(and_how_many_O_each_metal_has)": "In at 2.27 Å (5 O), In at 2.31 Å (6 O), In at 2.31 Å (5 O); H at 0.997 Å", "from_the_defect_Å": 1.0, "in_the_perfect_film": "Ga at 1.92 Å (4 O), In at 2.26 Å (6 O), In at 2.28 Å (5 O), In at 2.47 Å (5 O)", "moved_from_there_Å": 0.3, "initial-state_shift_in_r²SCAN_eV": 0.81, "of_which_the_change_from_the_perfect_film_eV": 0.51, "shift_with_the_hole_eV": {"r²SCAN": 1.13, "LAK": 1.29, "HSE06": 1.15}}, {"line": "Ga 2p of atom 30", "is": "a metal with a share of the trapped electrons", "neighbours": "O at 1.89, 1.97 and 2.03 Å; nearest metal Zn at 2.46 Å", "from_the_defect_Å": 2.71, "in_the_perfect_film": "O at 1.84, 1.84, 1.87 and 1.92 Å; nearest metal In at 2.85 Å", "moved_from_there_Å": 1.11, "s_electrons_gained_in_r²SCAN": 0.16, "initial-state_shift_in_r²SCAN_eV": 0.1, "of_which_the_change_from_the_perfect_film_eV": -0.44, "shift_with_the_hole_eV": {"r²SCAN": -0.41, "LAK": -0.37, "HSE06": -0.45}}, {"line": "Zn 2p of atom 50", "is": "a metal with a share of the trapped electrons", "neighbours": "O at 1.99, 2.03 and 2.12 Å; nearest metal Ga at 2.46 Å", "from_the_defect_Å": 4.63, "in_the_perfect_film": "O at 2.00, 2.01, 2.07, 2.14 and 2.27 Å; nearest metal Ga at 2.90 Å", "moved_from_there_Å": 0.53, "s_electrons_gained_in_r²SCAN": 0.09, "initial-state_shift_in_r²SCAN_eV": 0.52, "of_which_the_change_from_the_perfect_film_eV": 0.24, "shift_with_the_hole_eV": {"r²SCAN": -0.02, "LAK": -0.07, "HSE06": -0.09}}], "other_atoms_within_4_Å": {"columns": "the atom (and its neighbours), its distance from the defect in Å, its initial-state shift in r²SCAN, and the change in that from the perfect film, in eV", "rows": ["O 103 (Ga3, was Ga3Zn) 1.67 0.14 -0.74", "In 15 (6 O) 2.57 0.08 -0.01", "In 17 (5 O) 2.64 0.27 -0.06", "Ga 35 (5 O) 2.76 0.27 -0.32", "In 12 (5 O) 2.78 0.26 -0.11", "O 153 (In2GaZn) 2.82 0.41 -0.09", "O 102 (In2Ga) 2.86 0.34 -0.13", "O 94 (In2Ga) 2.95 -0.23 -0.30", "Ga 31 (4 O) 3.07 -0.14 -0.30", "O 146 (In3) 3.18 0.04 -0.09", "O 137 (InGaZn) 3.18 -0.06 -0.12", "O 84 (In2Zn2, was In2Zn) 3.39 -0.17 -0.07", "O 136 (Ga3) 3.61 0.07 -0.56", "O 158 (InGaZn2) 3.69 0.07 0.07", "O 82 (In2Zn2) 3.73 0.52 0.06", "In 14 (5 O) 3.79 -0.17 -0.10", "O 118 (In2Zn) 3.88 -0.81 -0.21", "O 166 (In3) 3.89 -0.43 -0.10", "Zn 70 (5 O, was 4 O) 3.94 0.14 -0.06", "O 149 (In3Zn) 4.00 0.33 -0.13"]}, "initial-state_shifts_in_r²SCAN_of_the_cell's_95_O_other_than_a_hydroxyl's": {"mean_change_from_the_perfect_film_of_the_13_within_4_Å_eV": -0.19, "greatest_eV": {"here": 1.1, "at_the_same_sites_in_the_perfect_film": 1.04}, "number_over_+0.8_eV": {"here": 3, "at_the_same_sites_in_the_perfect_film": 4}}, "rough_addition_to_the_shifts_beside_the_defect_if_it_were_alone,_with_no_background_or_free_carriers,_as_a_point_charge_in_the_film's_calculated_static_permittivity_eV": -0.26, "mean_seconds_for_one_hole_on_16_vCPUs,_with_the_last_two_starting_from_r²SCAN's_orbitals": {"the start in PBEsol": 293, "r²SCAN": 495, "LAK": 560, "HSE06": 2769}, "run_times": ["r²SCAN ground state, with core levels and field gradients, in VASP, 2 runs (168 to 169 atoms): 654 to 827 s each on 16 vCPUs (AMD EPYC, Intel Xeon).", "single points with a core hole in r²SCAN, then LAK, then HSE06, in VASP, 3 runs (169 atoms): 3,769 to 4,785 s each on 16 vCPUs (AMD EPYC, Intel Xeon).", "LAK ground state, with core levels and field gradients, in VASP (169 atoms): 660 s on 16 vCPUs (AMD EPYC).", "HSE06 ground state, with core levels and field gradients, in VASP (169 atoms): 2,733 s on 16 vCPUs (AMD EPYC)."]}